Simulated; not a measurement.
{"formula": "Co2Mn3Sn(PO4)6", "space_group": "P1", "property": "magnetic ground state among collinear orders", "method": {"name": "r²SCAN+U (U = 2.3 eV on Co and 1.7 eV on Mn)", "program": "dft", "known_error": "On oxides and halides with a U in our tests, it told rightly whether a magnet has a net moment or is an antiferromagnet in 158 of 184, missed measured ordered moments by 0.3 μB on average, and gave an order to 10 of 11 that really have none. Its competing phases and elements may have used any of our builds. Put on one zero, their energies agreed within 0.13 meV per atom in nine of ten, but about one magnetic run in fifty ended in another state."}, "notes": ["The moments are spins alone, and a site's is that within a sphere whose radius is about 0.4 of its atom's shortest bond.", "A label such as Co2 counts that element's sites, in the structure's order.", "The values with spin–orbit coupling rest on a further run, with no atom moved and the spins started along c. All the others leave it out.", "In our tests on oxides, the gap in r²SCAN with a U missed measured ones by 0.5 eV on average, and was about as often too wide as too narrow.", "With a U, an order of the d orbitals can distort a crystal far more than it really does."], "caution": "Some of these results are doubtful; see the notes after them.", "values": {"magnetic_order": "ferrimagnetic", "kind_of_order_is_decided_in_this_method": false, "net_moment_μB_per_formula_unit": 11.0, "magnetisation_T": 0.3, "site_moments_μB": {"Co2": 2.63, "Co1": 2.65, "Mn1": 3.28, "Mn3": -2.52, "Mn2": 3.31, "O14": 0.04, "O1": 0.05, "O17": 0.04, "O21": 0.04, "O15": -0.03, "O10": 0.03, "O3": 0.06, "O23": 0.06}, "with_spin_orbit": {"sizes_of_spin_moments_μB": {"Co": 2.64, "Mn": {"from": 2.52, "to": 3.31}}, "net_spin_moment_μB_per_formula_unit": 11.0}, "without_it_on_the_same_k_points": {"sizes_of_spin_moments_μB": {"Co": 2.64, "Mn": {"from": 2.52, "to": 3.31}}, "net_spin_moment_μB_per_formula_unit": 11.0}, "list_of_orders": [{"order": "spins opposed in none of the Co2–Mn1 pairs at 2.88 Å, all of the Co1–Mn2 pairs at 2.93 Å, none of the Co1–Mn3 pairs at 2.95 Å, all of the Mn1–Mn3 pairs at 4.40 Å and all of the Co1–Mn1 pairs at 4.91 Å", "energy_meV_per_magnetic_atom": -2.1}, {"order": "the ground state's order (spins opposed in none of the Co2–Mn1 pairs at 2.88 Å, none of the Co1–Mn2 pairs at 2.93 Å, all of the Co1–Mn3 pairs at 2.95 Å, all of the Mn1–Mn3 pairs at 4.40 Å and none of the Co1–Mn1 pairs at 4.91 Å)", "energy_meV_per_magnetic_atom": -2.0}, {"order": "spins opposed in all of the Co2–Mn1 pairs at 2.88 Å, all of the Co1–Mn2 pairs at 2.93 Å, none of the Co1–Mn3 pairs at 2.95 Å, all of the Mn1–Mn3 pairs at 4.40 Å and all of the Co1–Mn1 pairs at 4.91 Å", "energy_meV_per_magnetic_atom": -1.7}, {"order": "parallel spins", "energy_meV_per_magnetic_atom": 0}, {"order": "Co opposed to Mn (spins opposed in all of the Co2–Mn1 pairs at 2.88 Å, all of the Co1–Mn2 pairs at 2.93 Å, all of the Co1–Mn3 pairs at 2.95 Å, none of the Mn1–Mn3 pairs at 4.40 Å and all of the Co1–Mn1 pairs at 4.91 Å)", "energy_meV_per_magnetic_atom": 1.2}]}, "structure": {"cell": {"a": 8.391, "b": 8.396, "c": 8.548, "alpha": 90.92, "beta": 119.13, "gamma": 119.18}, "sites": [["Co", "1a", 0, 0, 0], ["Co", "1a", 0.0153, 0.5037, 0.5095], ["Mn", "1a", 0.2862, 0.3552, 0.6467], ["Mn", "1a", 0.2919, 0.8659, 0.1449], ["Mn", "1a", 0.7195, 0.1485, 0.8622], ["Sn", "1a", 0.7186, 0.6466, 0.362], ["P", "1a", 0.1968, 0.4628, 0.2438], ["P", "1a", 0.2207, 0.964, 0.4664], ["P", "1a", 0.5039, 0.7581, 0.9562], ["P", "1a", 0.506, 0.2521, 0.0488], ["P", "1a", 0.7843, 0.5401, 0.7516], ["P", "1a", 0.8034, 0.0559, 0.5568], ["O", "1a", 0.0195, 0.2606, 0.0817], ["O", "1a", 0.044, 0.7606, 0.4507], ["O", "1a", 0.1589, 0.4491, 0.4014], ["O", "1a", 0.1764, 0.1102, 0.5006], ["O", "1a", 0.1828, 0.6229, 0.1764], ["O", "1a", 0.1873, 0.9485, 0.2711], ["O", "1a", 0.3227, 0.0875, 0.0648], ["O", "1a", 0.333, 0.5944, 0.7636], ["O", "1a", 0.3781, 0.8168, 0.9918], ["O", "1a", 0.3965, 0.3268, 0.9068], ["O", "1a", 0.414, 0.4876, 0.3032], ["O", "1a", 0.443, 0.0069, 0.6284], ["O", "1a", 0.5509, 0.4839, 0.6639], ["O", "1a", 0.5904, 0.0184, 0.399], ["O", "1a", 0.6253, 0.1854, 0.0064], ["O", "1a", 0.6391, 0.7092, 0.1199], ["O", "1a", 0.6861, 0.9238, 0.9382], ["O", "1a", 0.6931, 0.4102, 0.25], ["O", "1a", 0.8172, 0.3852, 0.8237], ["O", "1a", 0.8333, 0.5542, 0.5952], ["O", "1a", 0.835, 0.0731, 0.7538], ["O", "1a", 0.835, 0.8943, 0.5336], ["O", "1a", 0.9448, 0.7382, 0.9057], ["O", "1a", 0.9907, 0.2525, 0.5787]], "relaxed_in": "r²SCAN+U (U = 2.3 eV on Co and 1.7 eV on Mn)", "starting_structure": "a calculated one from the Alexandria database"}, "ground_state": {"method": "r²SCAN+U", "program": "dft", "energy_above_hull_meV_per_atom": 41}, "notes_on_the_results": {"notes": ["By their coarse meshes of k-points, the list's energies can be several meV off.", "The crystal's relaxation began in space group R3 with 36 atoms in the primitive cell, and didn't keep that symmetry.", "The magnetic order is undecided, since the lowest states are too close to rank with confidence. One of them has a net moment of 5.0 μB per formula unit, and the values are for another. Spins are parallel out to 2.93 Å, and opposed in all of the Co1–Mn3 pairs at 2.95 Å.", "This is the lowest state found from 41 collinear starts. The list's distances and energies, per Co or Mn atom, are from rougher runs with fewer k-points, on the structure relaxed from parallel spins. With the full k-points, and relaxed only where that promised a gain, this state lies 2.0 meV per Co or Mn atom below parallel spins. Relaxing this order promised next to no gain, so its structure is the one to which the parallel start relaxed. The order that is lowest in the list has no final run to set against this one, so the pattern of the opposed spins is in doubt. The list leaves out further states, from −1.6 up.", "The electrons with a U may settle in several states, and this is the lowest that a search found in this cell. The orbitals with a U have less symmetry than the starting structure, and the atoms were free to follow. A run that starts from free atoms' orbitals, with high parallel spins, ends instead in a metal. That lies 58 meV per atom above the lowest state that a search of the orbitals finds, with both on a starting guess that a learned potential had relaxed and DFT hadn't."]}}